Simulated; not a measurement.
{"film": "amorphous Ga–Zn oxide (Ga:Zn = 5:1)", "defect": "one added H", "series": "Added H atoms in amorphous Ga–Zn oxide (Ga:Zn = 5:1), from site to site", "method": "Plane-wave PAW DFT in our DFT code, at the one k-point (¼, ¼, ¼) and at the film's own fixed lattice. r²SCAN found the structures, with the middle of a smooth cutoff at 330 eV in the searches and then at 540 eV. HSE06, DD-PBE0 and HISS are single points at those structures, at 510 eV. DD-PBE0 has 1/ε∞ = 0.309 of exact exchange, by the film's calculated ε∞, and HISS is a double range-separated hybrid. An even number of electrons was relaxed without spin, and then tested for a lower magnetic state in r²SCAN, but in the hybrids only at saddles with a narrow gap. \"HSE06, relaxed\" is no single point, but has each structure converged again in HSE06. At each charge DFT relaxed starting structures about the site, and for a full shell that stayed there a learned potential proposed more. The lowest form at the site was taken, which needn't be the lowest in the cell. Where hops were searched, it then settled, step by step, into any lower minimum that it reaches with its electrons kept, either over less than 0.2 eV or, if that minimum is no hop away, by a way no higher than its lowest hop. Values are for the settled form unless they say otherwise. H was searched throughout one sphere, of radius 3.5 Å about an O, so its forms lie at different places. At +1 it's a hydroxyl. At −1 it was searched as H⁻ on metal, and separately as a hydroxyl beside two electrons that metals trap within 4.2 Å of the H, and a level takes the lower of those in each method unless it says otherwise. That second search mostly began by drawing two metals together as the O between them made way. It had no learned potential, hops or settling, so how fast its form arises is unknown, and charge 0 wasn't started from it. A hop moves an O or H by over 1.5 Å to another site, or changes what an H is bonded to. It keeps any trapped electrons at every minimum and saddle on its way, and in r²SCAN has a barrier back of at least 0.15 eV. Its barrier is r²SCAN's highest saddle over the start, with no zero-point energy or correction for images. Where it has several, those within 0.1 eV of that one were tested too, and some lower ones, as where its prefactor is large. Its rate adds the waiting time over any of them that lengthens the wait by a quarter or more in some method. An untested one may still be the slowest. A rate is along that one way, and counts no time in any minimum but the start. A hop's end may fall further. A single hop may be undone, so these aren't the activation energies of diffusion. Climbing-image nudged elastic bands (NEBs) ran towards the likeliest neighbouring minima. A saddle was sought at each hump, and any that converged was relaxed down both sides, until saddles, or NEBs with no hump, joined the two ends, or a few rounds had run. The lowest hops found are given, with each sort of end in turn. Rates are from harmonic transition-state theory with quantum modes and no thermal expansion, times Skodje and Truhlar's tunnelling factor for a parabolic barrier. A prefactor is one saddle's rate divided by exp(−barrier/kT), so it includes the zero-point energy, which the barrier leaves out. Every method's rate has r²SCAN's prefactor, in which any other mode within 15 cm⁻¹ of zero counts as 15. The modes are the whole cell's, at the lower cutoff. Structures and charges are r²SCAN's. In, Ga and Zn count as bonded to O within 2.65, 2.35 and 2.5 Å, and to H within 2.45, 2.2 and 2.25. A bond to O is broken or made if it passes that by 0.15 Å on both sides. Coordinates are in Å from the O, the vacant site, the H or the middle of two H.", "film's_making": "The film is modelled by 8 cubic, periodic and stoichiometric cells of 174 atoms, with no surface and no hydrogen of their own. A learned potential cooled each from a melt, at 10 K/ps from 1,900 to 700 K, at no pressure. r²SCAN relaxed the cells to zero pressure, though a cube keeps a shear stress of about 1 GPa, and aged them: it put a vacancy (neutral, and +2) or a proton at each O, or a hydride beside each metal atom, relaxed, undid that and relaxed again, and kept any form that was over 0.04 eV lower with no O–O or metal–metal bond. A wider search can still find lower ones. A sputtered or ALD film isn't made so, and its structure may differ.", "known_errors": "At 34 sites r²SCAN's search was repeated with twice the effort and another seed. Of their 50 lowest barriers, 37 stayed within 0.05 eV. The rest moved by a median of 24%, and three several-fold, mostly as the defect began in another form. At the full cutoff and with opposite finite differences, 12 hops' r²SCAN prefactors moved by 0.08 of a decade (root mean square; 20%), but the harmonic approximation itself wasn't tested. Converged again in cells eight times as large, in r²SCAN at the lower cutoff, 61 barriers moved by 0.10 eV (root mean square; 12% of their mean), and most where the defect rearranges the film widely. Nine more had saddles whose filled level lay over r²SCAN's conduction edge or within 0.3 eV of it, and at least four of those ionised. Even with their electrons kept at the defect, the nine fell by 25% on average (17% in HSE06 at those structures), and two by over 75%. At the same structures, 31 r²SCAN barriers differed in VASP by 0.05 eV (root mean square; 6%). Against the RPA at the same structures, 36 barriers of defects with H were on average 12% lower in r²SCAN, and 7 to 8% in HSE06 and DD-PBE0, while HISS's scattered by 12%. For 24 of bare vacancies, the root mean square difference was 5% in HSE06 and DD-PBE0, 10% in r²SCAN and 14% in HISS. ", "lab_check": "We found no measurement of single hops in a film, or of H⁻'s, so only H⁺'s long-range diffusion was tested. For H⁺ in crystalline In₂O₃, HSE06's diffusivity at 450 °C was 6 times the measured one, within our bar of 30 times, but its activation energy was 44% (0.21 eV) too high, which misses our bar of 25%. In amorphous InGaZnO₄, HSE06's diffusivity (a geometric mean of eight cells) was off from four measured ones by a factor of 12 (from the logarithms' root mean square), within the bar of 30, being about 12 times too low at 100 °C and 19 times too high at 400. Its activation energy was 54% (0.44 eV) over the slope through those four, which misses the bar of 25%, and the other methods' were 46 to 68% over. The search was widened after the first comparison, in which HSE06 had a factor of 14 and 61%. The four are from one study, by way of a later paper's figure, of films rich in H whose ratio we took to be 1:1:1, and don't lie on one line: deuterium's slope up to 200 °C is 0.89 eV, and H's from 300 °C is 1.29. In crystalline ZnO, where we set no bar as measured slopes disagree, HSE06's diffusivity at 300 °C was about 85 times two measured ones, which traps may lower. Models of films' anneals and transistors' drift that were built on like calculations have missed their tests against measurements.", "cell": {"atoms": "Ga60 Zn12 O102", "side_Å": 12.89, "film's_density_g/cm³": 5.2}, "site": "cell 2, site 131, an O that was chosen at random, apart from its cell's others", "charges": [{"charge": "+1", "start": {"hydrogen_is": "a hydroxyl", "hydrogen": [{"nearest_O_Å": 0.977, "next_O_Å": 2.08, "between_those_O_Å": 3.02, "nearest_O's_metals": "Ga at 1.95 Å (4 O), Ga at 1.99 Å (5 O)", "Bader_charge_e": 0.61}]}, "search": "16 relaxations at neighbouring places, 35 NEBs and 43 saddles", "hops": [{"hop": "the proton moves to another O", "saddles_on_the_way": 1, "H_moves_Å": [1.51], "film's_change": {"furthest_move": "Zn by 0.65 Å", "move_over_0.5_Å": "1 Zn", "bonds_made": "1 Zn–O"}, "saddle": {"its_unstable_mode_moves_most": "H", "hydrogen": [{"nearest_O_Å": 1.184, "next_O_Å": 1.36, "between_those_O_Å": 2.52, "nearest_O's_metals": "Ga at 1.95 Å (5 O), Ga at 1.98 Å (4 O), Zn at 2.25 Å (4 O)", "Bader_charge_e": 0.63}], "atoms_within_3.5_Å_of_the_moving_H_xyz": "H 0.00 0.00 0.00; O -0.51 0.81 0.70; O 0.31 -1.08 -0.76; Zn -0.41 -0.81 2.26; Ga -2.18 1.41 -0.12; Ga -1.00 -2.47 -0.41; O -1.64 -1.92 1.21; Zn 0.85 0.18 -2.80; Ga 1.99 -2.08 -0.54; O 2.08 1.28 -1.83; Ga -0.44 2.54 1.66; O -2.70 0.63 -1.68; O 1.11 -3.14 0.95", "imaginary_wavenumber_cm⁻¹": 1032}, "end": {"hydrogen_is": "a hydroxyl", "hydrogen": [{"nearest_O_Å": 0.975, "next_O_Å": 2.54, "between_those_O_Å": 3.12, "nearest_O's_metals": "Ga at 1.95 Å (4 O), Ga at 2.03 Å (5 O), Zn at 2.36 Å (4 O)", "Bader_charge_e": 0.62}]}, "end_over_the_start_eV": {"r²SCAN": 0.31, "HSE06": 0.35, "DD-PBE0": 0.37, "HISS": 0.39, "HSE06, relaxed": 0.35}, "barrier_eV": {"r²SCAN": 0.67, "HSE06": 0.73, "DD-PBE0": 0.79, "HISS": 0.88, "HSE06, relaxed": 0.73}, "barrier's_range_across_methods": {"eV": 0.21, "percent_of_their_mean": 27}, "zero-point_change_eV": -0.17, "rates": {"100 °C": {"prefactor_THz": 6000.0, "log10_of_the_rate_per_second": {"r²SCAN": 6.7, "HSE06": 5.9, "DD-PBE0": 5.1, "HISS": 4.0, "HSE06, relaxed": 5.9}, "range_in_decades": 2.8, "H's_rate_over_D's": 5.5}, "250 °C": {"prefactor_THz": 1200.0, "log10_of_the_rate_per_second": {"r²SCAN": 8.6, "HSE06": 8.0, "DD-PBE0": 7.5, "HISS": 6.7, "HSE06, relaxed": 8.0}, "range_in_decades": 2.0, "H's_rate_over_D's": 3.3}, "400 °C": {"prefactor_THz": 560.0, "log10_of_the_rate_per_second": {"r²SCAN": 9.7, "HSE06": 9.3, "DD-PBE0": 8.8, "HISS": 8.2, "HSE06, relaxed": 9.3}, "range_in_decades": 1.6, "H's_rate_over_D's": 2.5}}}, {"hop": "the proton moves to another O", "saddles_on_the_way": 1, "H_moves_Å": [1.61], "film's_change": {"furthest_move": "O by 0.85 Å", "move_over_0.5_Å": "1 O and 1 Zn", "bonds_broken": "2 Ga–O", "bonds_made": "1 Zn–O"}, "saddle": {"its_unstable_mode_moves_most": "H", "hydrogen": [{"nearest_O_Å": 1.225, "next_O_Å": 1.23, "between_those_O_Å": 2.44, "nearest_O's_metals": "Ga at 1.89 Å (4 O), Ga at 1.93 Å (5 O)", "Bader_charge_e": 0.63}], "atoms_within_3.5_Å_of_the_moving_H_xyz": "H 0.00 0.00 0.00; O 0.90 -0.82 0.12; O -1.06 0.60 -0.13; Ga -0.31 -2.10 0.83; Ga -2.33 -0.43 -0.99; Ga -1.29 1.99 1.12; Zn 1.57 1.07 -1.83; O -1.52 -2.08 -0.78; O 0.24 1.65 2.16; O -0.90 -1.31 2.39; O -0.18 1.61 -2.59; Ga 2.65 -1.50 0.55; Zn 0.33 0.03 3.28; O 2.81 1.93 -0.73", "imaginary_wavenumber_cm⁻¹": 902}, "end": {"hydrogen_is": "a hydroxyl", "hydrogen": [{"nearest_O_Å": 0.987, "next_O_Å": 1.8, "between_those_O_Å": 2.76, "nearest_O's_metals": "Ga at 1.88 Å (4 O), Ga at 1.93 Å (5 O)", "Bader_charge_e": 0.62}]}, "end_over_the_start_eV": {"r²SCAN": 0.67, "HSE06": 0.71, "DD-PBE0": 0.74, "HISS": 0.76, "HSE06, relaxed": 0.71}, "barrier_eV": {"r²SCAN": 0.93, "HSE06": 1.0, "DD-PBE0": 1.06, "HISS": 1.11, "HSE06, relaxed": 1.0}, "barrier's_range_across_methods": {"eV": 0.18, "percent_of_their_mean": 18}, "zero-point_change_eV": -0.16, "rates": {"100 °C": {"prefactor_THz": 3100.0, "log10_of_the_rate_per_second": {"r²SCAN": 2.9, "HSE06": 2.0, "DD-PBE0": 1.2, "HISS": 0.5, "HSE06, relaxed": 2.0}, "range_in_decades": 2.4, "H's_rate_over_D's": 4.9}, "250 °C": {"prefactor_THz": 750.0, "log10_of_the_rate_per_second": {"r²SCAN": 5.9, "HSE06": 5.3, "DD-PBE0": 4.7, "HISS": 4.2, "HSE06, relaxed": 5.3}, "range_in_decades": 1.7, "H's_rate_over_D's": 3.1}, "400 °C": {"prefactor_THz": 370.0, "log10_of_the_rate_per_second": {"r²SCAN": 7.6, "HSE06": 7.1, "DD-PBE0": 6.7, "HISS": 6.2, "HSE06, relaxed": 7.1}, "range_in_decades": 1.3, "H's_rate_over_D's": 2.4}}}, {"hop": "the proton moves to another O", "saddles_on_the_way": 3, "at_the_highest": "H turns on its O", "H_moves_Å": [4.24], "film's_change": {"furthest_move": "Zn by 0.70 Å", "move_over_0.5_Å": "1 Zn and 1 Ga", "bonds_broken": "1 Ga–O", "bonds_made": "1 Ga–O and 1 Zn–O"}, "saddle": {"its_unstable_mode_moves_most": "H", "hydrogen": [{"nearest_O_Å": 0.965, "next_O_Å": 2.27, "between_those_O_Å": 3.08, "nearest_O's_metals": "Ga at 1.89 Å (4 O), Ga at 1.91 Å (4 O)", "Bader_charge_e": 0.6}], "atoms_within_3.5_Å_of_the_moving_H_xyz": "H 0.00 0.00 0.00; O -0.54 0.18 -0.78; O 1.36 -1.60 0.86; Ga 1.46 -0.08 1.96; Ga 0.18 -0.61 -2.36; Ga -1.41 1.86 -0.90; Ga 0.22 -2.76 -0.05; O 2.33 1.20 0.98; O -1.30 -2.32 0.92; O 0.75 -2.24 -1.78; O 0.30 0.85 2.97; O 1.29 0.72 -2.94; O -2.95 1.65 0.05; O -0.69 3.35 -0.19", "imaginary_wavenumber_cm⁻¹": 268}, "end": {"hydrogen_is": "a hydroxyl", "hydrogen": [{"nearest_O_Å": 0.983, "next_O_Å": 1.97, "between_those_O_Å": 2.89, "nearest_O's_metals": "Ga at 1.92 Å (4 O), Ga at 1.95 Å (4 O)", "Bader_charge_e": 0.62}]}, "end_over_the_start_eV": {"r²SCAN": 0.6, "HSE06": 0.6, "DD-PBE0": 0.59, "HISS": 0.61, "HSE06, relaxed": 0.6}, "barrier_eV": {"r²SCAN": 1.02, "HSE06": 1.02, "DD-PBE0": 0.98, "HISS": 0.95, "HSE06, relaxed": 1.02}, "barrier's_range_across_methods": {"eV": 0.07, "percent_of_their_mean": 7}, "zero-point_change_eV": 0.0, "rates": {"100 °C": {"prefactor_THz": 31.0, "log10_of_the_rate_per_second": {"r²SCAN": -0.3, "HSE06": -0.3, "DD-PBE0": 0.2, "HISS": 0.6, "HSE06, relaxed": -0.3}, "range_in_decades": 0.9, "H's_rate_over_D's": 1.4}, "250 °C": {"prefactor_THz": 35.0, "log10_of_the_rate_per_second": {"r²SCAN": 3.7, "HSE06": 3.7, "DD-PBE0": 4.1, "HISS": 4.4, "HSE06, relaxed": 3.7}, "range_in_decades": 0.7, "H's_rate_over_D's": 1.4}, "400 °C": {"prefactor_THz": 38.0, "log10_of_the_rate_per_second": {"r²SCAN": 5.9, "HSE06": 5.9, "DD-PBE0": 6.2, "HISS": 6.5, "HSE06, relaxed": 5.9}, "range_in_decades": 0.5, "H's_rate_over_D's": 1.3}}}]}, {"charge": "−1", "start": {"hydrogen_is": "H on metal", "hydrogen": [{"nearest_O_Å": 2.397, "its_metals": "Ga at 1.68 Å (4 O), Ga at 1.97 Å (5 O)", "Bader_charge_e": -0.49}]}, "search": "22 relaxations at neighbouring places, 20 NEBs and 25 saddles", "ionising": "It can give electrons to the conduction band, as it becomes a hydroxyl. In r²SCAN the lowest such way found has its top 1.69 eV over the start. That is only an upper bound, and has no rate, since the band lies well over its true edge at this k-point.", "hops": [{"hop": "H moves among the metals", "saddles_on_the_way": 1, "H_moves_Å": [4.16], "film's_change": {"furthest_move": "O by 0.98 Å", "move_over_0.5_Å": "9 O, 1 Zn and 3 Ga", "bonds_broken": "5 Ga–O and 4 Zn–O", "bonds_made": "4 Ga–O and 3 Zn–O"}, "saddle": {"its_unstable_mode_moves_most": "H", "hydrogen": [{"nearest_O_Å": 2.103, "its_metals": "Ga at 1.58 Å (4 O), Zn at 1.99 Å (4 O)", "Bader_charge_e": -0.43}], "atoms_within_3.5_Å_of_the_moving_H_xyz": "H 0.00 0.00 0.00; Ga 1.17 0.37 1.00; Zn -1.44 -1.10 0.82; O -0.60 0.73 -1.88; O -0.20 -0.37 2.26; O 2.18 0.92 -0.66; Ga 1.22 0.31 -2.11; O -1.65 -2.01 -1.14; O 2.18 -1.19 1.41; O -0.35 -2.72 1.13; O -2.82 0.19 0.90; Ga -1.72 -0.69 -2.35; Zn -0.81 2.68 -1.70; O 1.87 1.65 2.19; Ga 0.92 -2.17 2.38; O 1.24 -1.42 -2.77; O 0.11 3.40 -0.22; Ga -0.55 -3.36 -0.58", "imaginary_wavenumber_cm⁻¹": 88}, "end": {"hydrogen_is": "H on metal", "hydrogen": [{"nearest_O_Å": 2.527, "its_metals": "Zn at 1.70 Å (4 O), Ga at 1.71 Å (4 O)", "Bader_charge_e": -0.46}]}, "end_over_the_start_eV": {"r²SCAN": -0.42, "HSE06": -0.43, "DD-PBE0": -0.45, "HISS": -0.53, "HSE06, relaxed": -0.43}, "barrier_eV": {"r²SCAN": 0.59, "HSE06": 0.56, "DD-PBE0": 0.52, "HISS": 0.49, "HSE06, relaxed": 0.56}, "barrier's_range_across_methods": {"eV": 0.11, "percent_of_their_mean": 20}, "zero-point_change_eV": 0.03, "rates": {"100 °C": {"prefactor_THz": 0.72, "log10_of_the_rate_per_second": {"r²SCAN": 3.9, "HSE06": 4.3, "DD-PBE0": 4.8, "HISS": 5.3, "HSE06, relaxed": 4.3}, "range_in_decades": 1.4, "H's_rate_over_D's": 1.0}, "250 °C": {"prefactor_THz": 0.97, "log10_of_the_rate_per_second": {"r²SCAN": 6.3, "HSE06": 6.6, "DD-PBE0": 7.0, "HISS": 7.3, "HSE06, relaxed": 6.6}, "range_in_decades": 1.0, "H's_rate_over_D's": 1.0}, "400 °C": {"prefactor_THz": 1.1, "log10_of_the_rate_per_second": {"r²SCAN": 7.6, "HSE06": 7.9, "DD-PBE0": 8.1, "HISS": 8.4, "HSE06, relaxed": 7.8}, "range_in_decades": 0.8, "H's_rate_over_D's": 1.0}}}, {"hop": "H moves among the metals", "saddles_on_the_way": 1, "H_moves_Å": [3.18], "film's_change": {"furthest_move": "O by 0.67 Å", "move_over_0.5_Å": "2 O", "bonds_broken": "1 Ga–O"}, "saddle": {"its_unstable_mode_moves_most": "H", "hydrogen": [{"nearest_O_Å": 2.365, "its_metals": "Ga at 1.60 Å (4 O)", "Bader_charge_e": -0.41}], "atoms_within_3.5_Å_of_the_moving_H_xyz": "H 0.00 0.00 0.00; Ga -0.26 1.57 -0.18; O 0.07 1.57 1.77; O 0.86 -2.07 0.84; O -1.46 0.95 -1.74; O 1.22 1.75 -1.41; O -1.81 -1.92 -0.12; Zn 0.35 0.57 -2.63; Ga -2.14 -0.76 -1.56; Ga 1.80 0.87 1.99; O 0.60 -1.42 -2.40; Ga 2.48 -1.59 0.12; Zn -0.45 -3.20 -0.21; O 3.11 -0.34 1.31; Ga 0.81 -2.10 2.67", "imaginary_wavenumber_cm⁻¹": 134}, "end": {"hydrogen_is": "H on metal", "hydrogen": [{"nearest_O_Å": 2.412, "its_metals": "Ga at 1.57 Å (4 O)", "Bader_charge_e": -0.4}]}, "end_over_the_start_eV": {"r²SCAN": 0.17, "HSE06": 0.17, "DD-PBE0": 0.14, "HISS": 0.05, "HSE06, relaxed": 0.17}, "barrier_eV": {"r²SCAN": 0.65, "HSE06": 0.65, "DD-PBE0": 0.63, "HISS": 0.6, "HSE06, relaxed": 0.65}, "barrier's_range_across_methods": {"eV": 0.05, "percent_of_their_mean": 8}, "zero-point_change_eV": 0.01, "rates": {"100 °C": {"prefactor_THz": 0.98, "log10_of_the_rate_per_second": {"r²SCAN": 3.2, "HSE06": 3.3, "DD-PBE0": 3.4, "HISS": 3.9, "HSE06, relaxed": 3.2}, "range_in_decades": 0.7, "H's_rate_over_D's": 1.0}, "250 °C": {"prefactor_THz": 1.1, "log10_of_the_rate_per_second": {"r²SCAN": 5.8, "HSE06": 5.8, "DD-PBE0": 5.9, "HISS": 6.3, "HSE06, relaxed": 5.8}, "range_in_decades": 0.5, "H's_rate_over_D's": 1.0}, "400 °C": {"prefactor_THz": 1.2, "log10_of_the_rate_per_second": {"r²SCAN": 7.2, "HSE06": 7.2, "DD-PBE0": 7.3, "HISS": 7.6, "HSE06, relaxed": 7.2}, "range_in_decades": 0.4, "H's_rate_over_D's": 1.0}}}]}], "note_on_the_runs": "A run of rough relaxations has up to four, with the time of all and the steps of the longest.", "run_times": ["rough r²SCAN relaxations of a search, in our DFT code, 11 runs (175 atoms): 262 to 902 s each on 4 vCPUs (AMD EPYC, Intel Xeon).", "rough r²SCAN bands, with their saddles and descents, in our DFT code, 55 runs (175 atoms): 268 to 4,698 s each on 4 vCPUs (AMD EPYC, Intel Xeon).", "r²SCAN saddle search and single point, in our DFT code, 6 runs (175 atoms): 288 to 1,144 s each on 8 vCPUs (AMD EPYC, Intel Xeon).", "single points in HSE06, DD-PBE0, HISS, with the search for lower states, in our DFT code, 10 runs (175 atoms): 38 to 70 s each on one H100.", "HSE06 saddle search and single point, in our DFT code, 5 runs (175 atoms): 25 to 35 s each on one H100.", "r²SCAN relaxation and single point, in our DFT code, 5 runs (175 atoms): 186 to 598 s each on 8 vCPUs (AMD EPYC, Intel Xeon).", "HSE06 relaxation and single point, in our DFT code, 5 runs (175 atoms): 21 to 27 s each on one H100.", "the whole cell's rough r²SCAN force constants, by finite differences, in our DFT code, 8 runs (175 atoms): 175 to 208 s each on one H100.", "single points in r²SCAN, HSE06, DD-PBE0, HISS, with the search for lower states, in our DFT code, 2 runs (175 atoms): 40 to 59 s each on one H100."]}